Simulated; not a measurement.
{"formula": "Rb3Hg2MnCl9", "space_group": "P-3m1", "property": "magnetic ordering temperature, exchange couplings and magnons", "method": {"name": "r²SCAN+U+rVV10 (U = 1.7 eV on Mn) fit to collinear orders' energies, with a classical Monte Carlo", "program": "The DFT code and UppASD 6.0.2", "known_error": "On oxides and fluorides with a U it was mostly too low, and came within a quarter of the measured ordering temperature for 7 of 9 in our first test but only 1 of 11 in a second, where it gave 0.1 to 2 times the measured one, and it was far too high for a ferromagnetic iodide."}, "notes": ["These values belong to the calculated collinear order, which may well not be the real one, and another order would have others.", "The couplings are from the energies of collinear orders, with the relaxed crystal held. 6 runs were made, in cells of up to 30 atoms. The k-meshes have 24 to 36 points.", "The model leaves out anisotropy, which can hold a collinear order against a small gain.", "The Curie–Weiss temperature is much rougher than an ordering temperature, and can have the wrong sign where couplings compete.", "A coupling's neighbours are the number of such pairs that an atom of its first site has, on average.", "With the same couplings, quantum spins S would have mean-field and Curie–Weiss temperatures (S + 1)/S times as large as these classical ones.", "With a U the couplings and magnons may still be too strong. Classical spins order too low, which can hide that in the temperature.", "The values leave out spin–orbit coupling.", "The remaining notes are on the crystal's structure and ground state.", "A non-collinear magnetic order, of which none was calculated, may be lower.", "In our tests on five chlorides and bromides, the gap in r²SCAN with a U was up to 1.5 eV too narrow.", "r²SCAN+U+rVV10 can choose the wrong magnetic order, or give one to a crystal that really has none."], "caution": "Some of these results are doubtful; see the notes after them.", "structure": {"cell": {"a": 7.313, "c": 8.964}, "sites": [["Rb", "1a", 0, 0, 0], ["Rb", "2d", "1/3", "2/3", 0.3319], ["Hg", "2d", "1/3", "2/3", 0.8262], ["Mn", "1b", 0, 0, 0.5], ["Cl", "3e", 0.5, 0, 0], ["Cl", "6i", 0.1618, 0.8382, 0.6603]], "relaxed_in": "r²SCAN+U+rVV10 (U = 1.7 eV on Mn)", "starting_structure": "a calculated one from the Alexandria database"}, "values": {"neel_temperature_K": null, "mean_field_temperature_K": null, "curie_weiss_temperature_K": -74, "model_keeps_the_order": false, "magnon_bandwidth_meV": null, "mean_spins_with_what_they_induce_μB": {"Mn": 5.0}, "chief_couplings": [{"pair": "Mn–Mn", "distance_Å": 7.31, "neighbours": 6, "spins": "67% opposed", "J_meV": -3.05}, {"pair": "Mn–Mn", "distance_Å": 8.96, "neighbours": 2, "spins": "opposed", "J_meV": -0.43}]}, "ground_state": {"method": "r²SCAN+U+rVV10", "program": "dft", "energy_above_hull_meV_per_atom": 31, "magnetic_order": "antiferromagnetic"}, "notes_on_the_results": {"notes": ["They are fitted to E = −Σ J e·e over pairs of unit vectors, so a positive J favours parallel spins. There are 2 couplings, out to 9.0 Å, which take in those of longer bonds. The fit misses the energies by 0.17 meV per spin, where those energies span 13 meV per spin. So large a misfit could hide weak couplings that matter, so the results are rough.", "All of one atom's couplings add up to: Mn +6.96 meV. In such a sum each counts as positive where it favours this order. In the model, parallel spins lie 13 meV per spin above this order, with the structure held.", "Cooled in UppASD, the model ends in a spiral or canted state, 1.5 meV per spin below this order. That gain is 30.4% of the cooled state's energy. In that state the Mn–Mn pairs at 7.31 Å that are parallel in this order have a mean cosine of −0.50, and the Mn–Mn pairs at 7.31 Å that are opposed in this order have a mean cosine of −0.50.", "In a classical Monte Carlo (UppASD) the cooled state orders at 18 K, against 39 K in mean field. Since that state isn't the collinear order that was calculated, neither of its temperatures is given as a value."]}, "run_times": {"this_property": ["r²SCAN+U+rVV10 single point, 6 runs (30 atoms, spin-polarised): from 16 s (24 k-points) to 33 s (36 k-points) on 16 vCPUs (Intel Xeon), summing to 2.2 min.", "UppASD, classical Heisenberg Monte Carlo temperature scan with the model's ground state (2 spins and 8 couplings per cell, supercells of some thousands of spins): 41 s on 16 vCPUs (AMD EPYC).", "Together these used 46 vCPU-minutes."]}}